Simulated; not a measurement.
{"formula": "Sr3Sc2Bi4", "space_group": "C2/m", "property": "large polarons", "method": {"name": "r²SCAN+rVV10, by Fröhlich's model and Feynman's solution of it, from the band masses, the Born charges and the vibrations at Γ, with the response to a field in r²SCAN", "program": "dft", "known_error": "In our tests on six simple semiconductors and halides, the electrons' coupling lay within 20% of the value that follows from measurements in five (listed by Devreese, arXiv:cond-mat/0004497) and was half of it in CuCl (whose measured phonon we took from memory), and holes, edges of d or f bands and compounds of Pb, Bi or Po weren't tested."}, "notes": ["Spin–orbit coupling is left out. Where an edge is made of the levels of Bi, other than s levels, it can change that carrier's mass severalfold, and the other values change with the mass.", "Masses are in electron masses, at the polar phonons' energy from each band edge, and α is the Fröhlich coupling. The model leaves out short-range forces, which can trap a carrier whatever its α.", "Here k is in the reciprocal vectors of the cell that is given.", "The remaining notes are on the crystal's structure and ground state.", "The ground state's two gaps alone don't show whether spin–orbit coupling has inverted the bands.", "Without spin–orbit coupling, the gap in r²SCAN+rVV10 of a compound of Pb, Bi or Po can be far wider than the real one, as it is in PbTe and Bi₂Te₃.", "With spin–orbit coupling a gap in r²SCAN+rVV10 is usually too narrow, unless the bands are inverted, so it needn't be nearer the real one than the gap without."], "caution": "Some of these results are doubtful; see the notes after them.", "structure": {"cell": {"a": 15.142, "b": 4.785, "c": 10.553, "beta": 124.25}, "sites": [["Sr", "2a", 0, 0, 0], ["Sr", "4i", 0.3657, 0, 0.2636], ["Sc", "4i", 0.3212, 0, 0.6505], ["Bi", "4i", 0.0877, 0, 0.4037], ["Bi", "4i", 0.3224, 0, 0.916]], "relaxed_in": "r²SCAN+rVV10", "starting_structure": "a calculated one from the Alexandria database"}, "values": {"electron_frohlich_coupling": 1.13, "electron_polaron_binding_meV": 18, "electron_polaron_mass_m_e": 1.8, "hole_frohlich_coupling": null, "hole_polaron_binding_meV": null, "hole_polaron_mass_m_e": null, "mean_longitudinal_polar_phonon_meV": 16}, "ground_state": {"method": "r²SCAN+rVV10", "program": "dft", "energy_above_hull_meV_per_atom": 75, "magnetic_order": "none"}, "notes_on_the_results": {"notes": ["ε∞ is 12.38 and ε₀ is 19.7, and 1/ε∞ − 1/ε₀, as a mean over directions, is 0.0302. The longitudinal polar modes that screen most lie between 9 and 24 meV.", "Electrons, at a point near k = (0.3, 0.36, 0.35): the conductivity mass is 1.5, and α uses ⟨√m⟩² = 1.6. Summed over the polar modes, α is 1.13, and with a mean phonon of 16 meV the length √(ħ/2mω) is 12.4 Å. The polaron is bound by 18.0 meV, and its mass is 1.8. By direction and band, the masses run from about 0.97 to 3.7 or more, so one mass stands for them only roughly. Another valley at a point near k = (1, 0.31, −0.5), 0.06 eV further from the gap, is left out.", "Holes, at the zone-boundary point k = (0, 0, 0.5): the conductivity mass is 1.2, and α uses ⟨√m⟩² = 1.4. Summed over the polar modes, α is 1.08, and with a mean phonon of 16 meV the length √(ħ/2mω) is 13.1 Å. The polaron is bound by 17.3 meV, and its mass is 1.5. With the band's anisotropy, the coupling is taken to add to the polaron's mass as α = 1.25 would in a round band. None of these numbers for the holes counts as a value, since in r²SCAN+rVV10 another valley at Γ, or a flat stretch of the band, lies within 0.05 eV of their edge, and the model leaves that out.", "With so narrow a calculated gap, ε∞ and a light band's mass can be far off, and the polarons' values with them.", "Spin–orbit coupling more than halves the gap in r²SCAN+rVV10, so these values, which leave it out, may be far off."]}, "run_times": {"this_property": ["r²SCAN+rVV10 finite-difference Γ-point phonons with their ground state (9 atoms, 135 k-points): 73 s on 16 vCPUs (AMD EPYC).", "r²SCAN DFPT permittivity and Born charges with their ground state (9 atoms, 135 k-points, further k-points of its own for the field's response): 74 s on 16 vCPUs (Intel Xeon).", "r²SCAN+rVV10 single point with band energies, 3 runs (9 atoms, 81 k-points): from 8 s (bands at 25 k-points) to 18 s (bands at 105 k-points) on 16 vCPUs, summing to 41 s.", "r²SCAN+rVV10 single point with band energies, 6 runs (9 atoms, 81 k-points): from 5 s (bands at 1 k-point) to 7 s (bands at 15 k-points) on 4 vCPUs (AMD EPYC), summing to 37 s.", "Together these used 53 vCPU-minutes."]}}